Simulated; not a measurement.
{"formula": "In4Se3", "space_group": "Pnnm", "property": "a calculation that gave no result", "of": {"calculation": "a search for hops in a learned potential", "settings": {"ion": "Se", "by": "interstitial", "charge": 0}}, "method": {"name": "a search for hops in a learned potential, for the crystal as relaxed in r²SCAN+rVV10", "program": "UPET 0.3.1, and the DFT code"}, "caution": "The crystal's structure or ground state is in some doubt; see the notes after the results.", "structure": {"cell": {"a": 12.369, "b": 15.302, "c": 4.099}, "sites": [["In", "4g", 0.0251, 0.1865, 0], ["In", "4g", 0.1048, 0.4253, 0], ["In", "4g", 0.1434, 0.0327, 0], ["In", "4g", 0.1607, 0.7099, 0], ["Se", "4g", 0.3432, 0.4241, 0], ["Se", "4g", 0.3484, 0.0957, 0], ["Se", "4g", 0.3609, 0.7704, 0]], "relaxed_in": "r²SCAN+rVV10", "starting_structure": "a calculated one from the Materials Project"}, "ground_state": {"method": "r²SCAN+rVV10", "program": "dft", "energy_above_hull_meV_per_atom": 9, "magnetic_order": "none"}, "notes_on_the_results": {"notes": ["No barrier is given for interstitial Se in a neutral cell in all three directions, since the search in the learned potential failed to reach the saddle of a hop that may decide the barrier, and a second search, in PET-OMat, gave no sound path either. So DFT had no sound path to calculate. The search ran in the learned potential PET-MAD, in a supercell of 84 atoms that repeats every 12.3 Å, with the crystal's lattice held. The interstitial and its saddles were then relaxed again in a cell of 168 atoms (17.4 Å), whose energies are given. The potential has no notion of charge. The interstitial can rest in several forms. Form A is at (0.04, 0.08, 0.21), with 3 In at 2.49 to 2.79 Å and 3 Se at 3.18 to 3.65 Å. Form B, which is 0.22 eV higher, is at (0.04, 0.45, 0.11), with 2 In at 2.46 to 2.82 Å, 2 more In at 3.00 to 3.05 Å and 5 Se at 3.27 to 3.73 Å (1 atom of In has moved 1.6 Å). Form C, which is 0.41 eV higher, is at (0.05, 0.75, 0.20), with 2 In at 2.48 to 2.51 Å, 1 more In at 3.03 Å and 3 Se at 3.09 to 3.36 Å (1 atom of In has moved 1.1 Å). Form D, which is 0.53 eV higher, is at (0.46, 0.03, 0.00), with 4 In at 2.93 to 3.09 Å and 1 Se at 2.36 Å. Form E, which is 0.55 eV higher, is at (0.39, 0.29, 0.29), with 2 In at 2.46 to 2.50 Å and 1 Se at 2.90 Å. Form F, which is 0.59 eV higher, is a pair of Se atoms 2.32 Å apart that share one Se1 site. Form G is 0.75 eV higher. Energies are counted from the interstitial's lowest form. The interstitial's lowest hops are one from form A to form A, of 1.73 Å along c, with its saddle at 0.18 eV; one from form B to form B, of 0.87 Å along c, at 0.38 eV; one from form F to form F, of 0.98 Å along c, at 0.60 eV; one from form D to form D, of 1.37 Å, at 0.65 eV; one from form E to form E, of 1.73 Å along c, at 0.65 eV. Of 80 candidate hops, 39 were followed to a saddle, and 15 of those proved to be several hops in a row. The search dropped 13 of the 80 beforehand, for lying over about 5 eV halfway or for sliding to another resting place. As the potential relaxes them, without DFT, the hops that it followed to a saddle cross the crystal in all three directions at 1.18 eV, which is at best an upper limit. That figure doesn't count as a value. Halfway along, and roughly relaxed by the potential in the smaller cell, 2 hops whose saddles weren't reached lie at 0.88 eV and 0.89 eV. The search broke down there, so that is no result. One of their bands had its highest image at 10.51 eV when given up, which is no result either. The search was then repeated with PET-OMat as the potential. As the potential relaxes them, without DFT, the hops that it followed to a saddle cross the crystal in all three directions at 0.99 eV, which is at best an upper limit. That figure doesn't count as a value. Halfway along, and roughly relaxed by the potential in the smaller cell, 2 hops whose saddles weren't reached lie at 0.87 eV and 0.95 eV. The search broke down there, so that is no result. Their bands had their highest images at 6.67 eV and 0.98 eV when given up, which is no result either. Every barrier, place, length and energy here, but the perfect crystal's, comes from structures that the learned potential relaxed and DFT didn't. For such a defect a potential can be much farther from DFT than for a simple ion in a salt. Fixed settings of the search for hops, unless a run says otherwise: BFGS relaxes the defect's forms to 0.015 eV/Å or for 150 steps, whichever comes first. Each hop is first relaxed halfway along, in up to 5 of the roomiest ways past the atoms in between. Only hops that may bear on a barrier, and a few more, get a band, by one of those ways. Another way gets one only if its middle lies below that band's top, so a lower way can be missed. A band starts with 5 to 9 images between its ends, and has springs of 1 eV/Å² and the improved tangent. FIRE moves it to 0.3 eV/Å or for 25 steps, and then, with its top image climbing and looser limits for the others, to 0.04 eV/Å or for 80 steps. A band that passes a resting place is split there. A top image that hasn't settled is then moved on its own, by BFGS. A hop is given up if its ends relax to other places, if over 0.12 eV/Å is left on its top image, or if an atom jumps over 2.2 Å between images. In a larger cell BFGS relaxes each form and saddle to 0.01 eV/Å or for 110 steps, with a saddle kept from moving along its unstable mode, or along its band if none is found. It counts as lost there if its fastest atom's distance to one of its 4 nearest neighbours changes by over 0.3 Å. Any band still running 120 minutes into the search is stopped, and so is any relaxation at 180 minutes. Fixed settings of the denser bands in PET-MAD: up to 12 hops that still have no saddle, and may decide the easiest path or the barrier that was asked for, get such bands from two starts, and keep the lower. Those have 7 to 35 images between their ends, whatever number the run has set, and springs of 5 eV/Å². FIRE moves them whole for up to 250 steps, and only then do their top images climb, by BFGS. They are given up 220 minutes into the search, and in this potential the search's other two limits on time are 180 minutes longer than usual. In the supercell the potential has 0.76 eV for the saddle that limits its own easiest path, and on the same structures, with no atom moved, a second potential, PET-OMat, has 0.54 eV.", "The remaining notes are on the crystal's structure and ground state.", "In r²SCAN+rVV10, a gap as narrow as this crystal's is often half the real one, or less."]}, "run_times": {"this_calculation": ["The learned potential PET-MAD, relaxations and nudged elastic bands for an interstitial's hops, then single points of the smaller cell in PET-OMat (85 atoms, at least 39 paths, minima and saddles relaxed again with 169 atoms): 4.9 h on 16 vCPUs (AMD EPYC).", "The learned potential PET-OMat, relaxations and nudged elastic bands for an interstitial's hops, then single points of the smaller cell in PET-MAD (85 atoms, at least 58 paths, minima and saddles relaxed again with 169 atoms): 4.1 h on 16 vCPUs (AMD EPYC).", "Together these used 144 vCPU-hours."]}}